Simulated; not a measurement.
{"material": "amorphous P₀.₉Sc₀.₁O₂.₄ on 4H-SiC", "family": "amorphous insulators on GaN and silicon carbide", "design": {"channel": "4H-SiC", "host": "P", "guest": "Sc", "share": 0.1, "nitrogen": 0}, "what": "one cell of amorphous P₀.₉Sc₀.₁O₂.₄", "formula": "Sc3O77P29", "method": "Quenched from the melt with the learned potential PET-MAD, which also gave the vibrations, and relaxed with its cell in r²SCAN (our DFT code). The gap with vibrations is from one snapshot, so its difference from the gap at rest is noisy. A gap is at Γ. It passes over one filled level for every 20 anions, and up to as many empty ones that are spread over fewer than ten atoms. The optical permittivity is from r²SCAN in VASP.", "check_against_measurements": {"summary": "Barriers for holes were compared with 18 photoemission values from three groups, mostly of simple oxides on GaN. A change of insulator within one group's values was 0.63 eV off, against 1.03 eV for predicting no change, but among the metal oxides alone it was hardly better than predicting no change. Barriers for electrons failed the same check (1.6 eV off, no better than no change), and oxynitrides, the interface's own dipole and the other properties are unchecked.", "properties": {"barrier for holes": {"bar": "missed, with an error in a change of 0.63 eV, where 0.5 was allowed and predicting no change gives 1.03", "least_change_taken_as_resolved": "0.65 eV"}}, "failed": {"barrier for electrons": "an error in a change of 1.63 eV, against a bar of 0.50 and 1.60 for predicting no change"}}, "known_limit": "Against 12 measured cases on GaN and SiC, ten of this method's conduction edges were within about 0.8 eV, as often high as low. MgO's was about 3 eV too low, and that of an oxide of Al and Ti 1.5 eV too high. So a change in the barrier for electrons between insulators was no better than predicting none.", "caveats": ["By our own rule, a cell is partly crystallised if its cations' strongest Bragg peak is over half a perfect crystal's. Glassy ones have 0.15 to 0.4 of it, and some lie between.", "The hybrid's gaps of these glasses can miss those of real films by about 2 eV either way. Silica's is 9.9 eV against a measured 8.9 (Afanas'ev and Stesmans, 2000), and MgO's barriers on GaN are 2.3 eV for holes and 0.1 for electrons, against a measured 1.2 and 2.8 (Supardan and colleagues, 2019)."], "quench_ps": 15.0, "partly_crystallised": false, "density_g_cm3": 2.211, "optical_permittivity_zz": 2.224, "gap_ev": {"r2scan": 5.093, "hse06": 6.491, "dielectric_dependent_pbe0": 9.471, "dielectric_dependent_pbe0_with_vibrations": 8.803}, "cations": {"P": {"anions_around": 4.0, "median_bond_angstrom": 1.561}, "Sc": {"anions_around": 6.0, "median_bond_angstrom": 2.109}}, "largest_force_left_ev_angstrom": 0.062, "structure_from_learned_potential": {"lattice_angstrom": [[12.139, 0.0, 0.0], [0.0, 12.139, 0.0], [0.0, 0.0, 12.139]], "sites_fractional": [["O", 0.7129, 0.1302, 0.571], ["O", 0.5097, 0.6905, 0.0289], ["O", 0.2984, 0.2884, 0.7], ["P", 0.7741, 0.4024, 0.0594], ["P", 0.9946, 0.0354, 0.0205], ["O", 0.3801, 0.1127, 0.7414], ["O", 0.8507, 0.2997, 0.0173], ["P", 0.197, 0.4416, 0.342], ["P", 0.2947, 0.5368, 0.1585], ["O", 0.0851, 0.183, 0.3346], ["P", 0.2228, 0.3933, 0.7035], ["O", 0.7387, 0.459, 0.954], ["O", 0.9052, 0.9793, 0.1036], ["P", 0.9273, 0.6153, 0.5742], ["P", 0.599, 0.7295, 0.3609], ["P", 0.8199, 0.3111, 0.3838], ["O", 0.3811, 0.6677, 0.5767], ["O", 0.7267, 0.0598, 0.1578], ["P", 0.9728, 0.2698, 0.9951], ["O", 0.0399, 0.3588, 0.0617], ["O", 0.5322, 0.4894, 0.9514], ["O", 0.9393, 0.866, 0.8015], ["O", 0.5316, 0.9857, 0.1831], ["P", 0.2751, 0.1859, 0.7854], ["O", 0.7469, 0.2718, 0.2822], ["O", 0.3782, 0.9808, 0.388], ["P", 0.5484, 0.8491, 0.7256], ["O", 0.7386, 0.3259, 0.4885], ["O", 0.9989, 0.2584, 0.878], ["O", 0.9499, 0.0615, 0.7147], ["O", 0.6328, 0.7175, 0.2289], ["O", 0.0959, 0.2261, 0.5422], ["O", 0.2136, 0.4608, 0.0836], ["O", 0.1081, 0.4141, 0.249], ["P", 0.6046, 0.0656, 0.233], ["O", 0.624, 0.8442, 0.3996], ["O", 0.9909, 0.16, 0.0636], ["O", 0.7511, 0.6904, 0.0509], ["O", 0.8271, 0.4665, 0.1451], ["P", 0.9074, 0.981, 0.797], ["O", 0.922, 0.0456, 0.9151], ["O", 0.3063, 0.9995, 0.5858], ["O", 0.2154, 0.3343, 0.4077], ["O", 0.8588, 0.8046, 0.3964], ["P", 0.3202, 0.5708, 0.8031], ["O", 0.71, 0.6567, 0.4068], ["O", 0.8994, 0.396, 0.3592], ["O", 0.0992, 0.9805, 0.021], ["O", 0.9109, 0.6105, 0.4324], ["P", 0.7409, 0.7273, 0.1627], ["O", 0.29, 0.2158, 0.9001], ["O", 0.2081, 0.2553, 0.1431], ["P", 0.6754, 0.9799, 0.8792], ["O", 0.0114, 0.8793, 0.5166], ["O", 0.4972, 0.6707, 0.3766], ["Sc", 0.6461, 0.9872, 0.5013], ["O", 0.4303, 0.5496, 0.7383], ["O", 0.7356, 0.9289, 0.989], ["O", 0.7654, 0.8591, 0.1794], ["O", 0.8625, 0.1968, 0.4364], ["O", 0.0731, 0.8221, 0.3234], ["O", 0.8359, 0.6775, 0.2441], ["P", 0.7795, 0.9599, 0.1045], ["O", 0.8127, 0.9372, 0.5423], ["O", 0.1928, 0.7785, 0.4968], ["O", 0.409, 0.5168, 0.1022], ["O", 0.1688, 0.9721, 0.4373], ["O", 0.5812, 0.5947, 0.595], ["P", 0.1482, 0.217, 0.4304], ["P", 0.7937, 0.2199, 0.5508], ["P", 0.634, 0.3059, 0.2233], ["Sc", 0.2173, 0.6273, 0.5643], ["O", 0.6074, 0.0746, 0.9024], ["O", 0.6443, 0.0636, 0.3505], ["P", 0.8893, 0.8464, 0.5183], ["O", 0.624, 0.3857, 0.796], ["O", 0.5691, 0.39, 0.2767], ["P", 0.4791, 0.6315, 0.6433], ["O", 0.6189, 0.8728, 0.6297], ["P", 0.2871, 0.021, 0.4534], ["O", 0.6714, 0.3303, 0.1], ["O", 0.5057, 0.0589, 0.5803], ["O", 0.1704, 0.133, 0.7444], ["P", 0.1167, 0.8503, 0.4312], ["O", 0.3543, 0.6002, 0.9229], ["O", 0.6597, 0.5989, 0.8246], ["P", 0.4125, 0.0292, 0.6527], ["O", 0.1051, 0.3645, 0.722], ["O", 0.8697, 0.2546, 0.6403], ["O", 0.7714, 0.9937, 0.7954], ["O", 0.266, 0.4539, 0.8149], ["O", 0.2627, 0.1475, 0.4484], ["O", 0.2507, 0.4652, 0.6079], ["O", 0.4407, 0.9244, 0.7258], ["P", 0.8285, 0.6815, 0.3715], ["O", 0.8737, 0.7409, 0.5902], ["O", 0.5751, 0.1907, 0.2052], ["O", 0.2453, 0.6497, 0.7478], ["P", 0.464, 0.5842, 0.001], ["P", 0.6402, 0.4859, 0.8605], ["P", 0.1499, 0.3584, 0.1343], ["O", 0.1732, 0.5387, 0.4105], ["O", 0.0482, 0.6269, 0.5895], ["O", 0.2559, 0.648, 0.1735], ["O", 0.3045, 0.4609, 0.2681], ["O", 0.8582, 0.5323, 0.6237], ["O", 0.6095, 0.8727, 0.8383], ["O", 0.5004, 0.7343, 0.735], ["Sc", 0.0267, 0.2153, 0.6988]]}, "structure_after_r2scan": {"lattice_angstrom": [[11.781, 0.18, 0.091], [0.18, 12.194, -0.422], [0.091, -0.422, 11.859]], "sites_fractional": [["O", 0.7025, 0.1399, 0.5647], ["O", 0.5423, 0.6796, 0.0287], ["O", 0.2867, 0.2946, 0.7086], ["P", 0.7328, 0.3891, 0.0592], ["P", 0.0131, 0.0478, 0.0031], ["O", 0.3585, 0.1175, 0.7681], ["O", 0.8549, 0.3255, 0.0735], ["P", 0.2027, 0.4434, 0.3494], ["P", 0.3025, 0.5358, 0.1686], ["O", 0.0832, 0.1874, 0.3361], ["P", 0.2146, 0.4062, 0.7166], ["O", 0.7286, 0.3962, 0.9319], ["O", 0.9413, 0.9758, 0.0879], ["P", 0.9267, 0.6258, 0.5829], ["P", 0.611, 0.725, 0.3429], ["P", 0.7812, 0.321, 0.3773], ["O", 0.3873, 0.6666, 0.5787], ["O", 0.7545, 0.0367, 0.1663], ["P", 0.9634, 0.2823, 0.0076], ["O", 0.0562, 0.361, 0.0566], ["O", 0.527, 0.4749, 0.944], ["O", 0.9746, 0.8912, 0.7545], ["O", 0.5694, 0.936, 0.1675], ["P", 0.2516, 0.204, 0.7979], ["O", 0.7135, 0.2585, 0.279], ["O", 0.3912, 0.9856, 0.4024], ["P", 0.5451, 0.8566, 0.732], ["O", 0.7, 0.3345, 0.4883], ["O", 0.9577, 0.2748, 0.8843], ["O", 0.9292, 0.0906, 0.7021], ["O", 0.6663, 0.7228, 0.2135], ["O", 0.0872, 0.2526, 0.547], ["O", 0.2383, 0.4466, 0.0863], ["O", 0.1151, 0.4176, 0.2511], ["P", 0.6195, 0.0319, 0.2233], ["O", 0.6265, 0.8367, 0.3998], ["O", 0.9897, 0.1691, 0.0612], ["O", 0.7971, 0.6687, 0.0329], ["O", 0.7172, 0.4833, 0.1403], ["P", 0.9158, 0.9971, 0.7746], ["O", 0.9287, 0.0508, 0.9037], ["O", 0.2952, 0.007, 0.5972], ["O", 0.2219, 0.3358, 0.4089], ["O", 0.8638, 0.7949, 0.3912], ["P", 0.3249, 0.5835, 0.8141], ["O", 0.719, 0.6477, 0.3928], ["O", 0.8431, 0.4134, 0.3412], ["O", 0.1291, 0.01, 0.9872], ["O", 0.926, 0.6069, 0.4365], ["P", 0.7801, 0.7099, 0.1483], ["O", 0.2568, 0.2481, 0.9144], ["O", 0.2175, 0.2474, 0.1486], ["P", 0.6941, 0.9773, 0.8893], ["O", 0.0124, 0.8791, 0.5148], ["O", 0.507, 0.6656, 0.3408], ["Sc", 0.6367, 0.9889, 0.5023], ["O", 0.4368, 0.5568, 0.742], ["O", 0.7655, 0.9101, 0.9818], ["O", 0.8237, 0.8383, 0.1657], ["O", 0.8478, 0.2211, 0.431], ["O", 0.0845, 0.8089, 0.3185], ["O", 0.8663, 0.6536, 0.2365], ["P", 0.8165, 0.9412, 0.0995], ["O", 0.8076, 0.9422, 0.5375], ["O", 0.2018, 0.7808, 0.5], ["O", 0.4243, 0.5303, 0.1155], ["O", 0.1727, 0.9687, 0.4324], ["O", 0.5937, 0.5937, 0.5939], ["P", 0.1456, 0.2268, 0.4345], ["P", 0.771, 0.2378, 0.5488], ["P", 0.601, 0.269, 0.207], ["Sc", 0.2182, 0.6351, 0.5763], ["O", 0.6446, 0.0798, 0.9379], ["O", 0.6412, 0.0501, 0.3474], ["P", 0.8873, 0.8479, 0.5154], ["O", 0.6009, 0.3654, 0.766], ["O", 0.5118, 0.3415, 0.2557], ["P", 0.4877, 0.633, 0.6464], ["O", 0.6137, 0.8775, 0.6318], ["P", 0.2872, 0.0241, 0.4614], ["O", 0.6506, 0.2916, 0.0858], ["O", 0.4989, 0.0666, 0.6042], ["O", 0.1459, 0.1529, 0.7514], ["P", 0.124, 0.8456, 0.4294], ["O", 0.3624, 0.6137, 0.9372], ["O", 0.6753, 0.5645, 0.8243], ["P", 0.4004, 0.0353, 0.6716], ["O", 0.0934, 0.3859, 0.7441], ["O", 0.8437, 0.2831, 0.6412], ["O", 0.7779, 0.9782, 0.7873], ["O", 0.2681, 0.4702, 0.8263], ["O", 0.2573, 0.1495, 0.459], ["O", 0.2423, 0.4707, 0.6185], ["O", 0.4298, 0.9295, 0.7382], ["P", 0.8433, 0.6689, 0.3659], ["O", 0.8651, 0.75, 0.5903], ["O", 0.5693, 0.1447, 0.1833], ["O", 0.2482, 0.664, 0.7635], ["P", 0.4782, 0.5821, 0.0058], ["P", 0.6352, 0.4558, 0.8439], ["P", 0.165, 0.3531, 0.1339], ["O", 0.1695, 0.5404, 0.4246], ["O", 0.0478, 0.6446, 0.609], ["O", 0.2428, 0.6405, 0.1857], ["O", 0.3152, 0.4659, 0.2797], ["O", 0.8574, 0.5443, 0.6293], ["O", 0.6064, 0.8865, 0.8472], ["O", 0.5062, 0.7402, 0.7425], ["Sc", 0.0028, 0.2446, 0.7025]]}, "run_times": ["r²SCAN and HSE06 on the channel's crystal in our DFT code (8 atoms): 8 s on 16 vCPUs (Intel Xeon).", "melt, quench and vibrations of the glass with PET-MAD, 6 runs (109 atoms): 1,900 to 3,343 s each on 4 vCPUs (AMD EPYC).", "r²SCAN relaxation of the glass in our DFT code, 5 runs (109 atoms): 352 to 1,828 s each on 16 vCPUs (AMD EPYC, Intel Xeon).", "levels of the glass in our DFT code, once with HSE06 and twice with dielectric-dependent PBE0, 5 runs (109 atoms): 217 to 313 s each on 16 vCPUs (AMD EPYC).", "r²SCAN relaxation of the glass in our DFT code, with no result: 1,020 s on 16 vCPUs (AMD EPYC).", "melt and quench of the insulator on the channel with PET-MAD, 10 runs (282 atoms): 973 to 2,030 s each on 16 vCPUs (AMD EPYC, Intel Xeon).", "r²SCAN relaxation of the stack in our DFT code, 10 runs (378 atoms): 335 to 942 s each on 16 vCPUs (AMD EPYC, Intel Xeon)."]}